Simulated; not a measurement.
{"formula": "CeNiIn", "space_group": "P-62m", "property": "a calculation that gave no result", "of": {"calculation": "magnetocrystalline anisotropy", "settings": {"functional": "r2SCAN", "self-consistent": false}}, "method": {"name": "magnetocrystalline anisotropy, for the crystal as relaxed in r²SCAN", "program": "dft"}, "notes": ["The remaining notes are on the crystal's structure and ground state.", "r²SCAN leaves the 4f electron of trivalent Ce at the Fermi level, which can make an insulator a metal. A partly filled 4f shell has several states in r²SCAN, and a calculation can end in one that is up to 0.1 eV per atom above the lowest."], "caution": "The crystal's structure or ground state is in some doubt; see the notes after the results.", "structure": {"cell": {"a": 7.491, "c": 3.922}, "sites": [["Ce", "3f", 0.4171, 0, 0], ["Ni", "1a", 0, 0, 0], ["Ni", "2d", "1/3", "2/3", 0.5], ["In", "3g", 0.7548, 0, 0.5]], "relaxed_in": "r²SCAN", "starting_structure": "a calculated one from the Materials Project"}, "ground_state": {"method": "r²SCAN", "program": "dft", "energy_above_hull_meV_per_atom": 0, "magnetic_order": "antiferromagnetic", "kind_of_order_is_decided_in_this_method": false}, "notes_on_the_results": {"notes": ["The anisotropy is not settled, since the spins' response to spin–orbit coupling could not be solved.", "The remaining notes are on the crystal's structure and ground state.", "The magnetic order is undecided, since the lowest states are too close to rank with confidence. Only some starts reach its moments, and DFT often gives such a metal moments that the real one lacks, so this one's may not be real.", "In its magnetic order, a distortion shifts atoms by up to 0.03 Å, which is averaged out in the structure that is given."]}, "run_times": {"this_calculation": ["r²SCAN single point with force-theorem magnetic anisotropy, stopped by an error (18 atoms, 150 k-points, spin-polarised): 16 min on 16 vCPUs (AMD EPYC)."]}}